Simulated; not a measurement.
{"formula": "NaLiBa2H6", "space_group": "Fm-3m", "property": "electric field gradients and quadrupole couplings", "method": {"name": "r²SCAN", "program": "dft", "known_error": "In our tests on 74 crystals, 83 quadrupole couplings of various elements lay typically 10% from the measured ones, and within 25% four times in five, though small ones can be far off."}, "notes": ["The gradients are for atoms at rest. Vzz is the tensor's principal value of largest size. A coupling is the size of eQVzz/h, for the isotope's tabulated quadrupole moment Q (Stone, IAEA, INDC(NDS)-0833, 2021).", "Our tests had no ²H.", "The remaining notes are on the crystal's structure and ground state.", "The gap in r²SCAN is typically 20 to 30% too narrow, by our tests."], "structure": {"cell": {"a": 8.222}, "sites": [["Na", "4a", 0, 0, 0], ["Li", "4b", 0.5, 0.5, 0.5], ["Ba", "8c", 0.25, 0.25, 0.25], ["H", "24e", 0.2621, 0, 0]], "relaxed_in": "r²SCAN", "starting_structure": "a calculated one from the Open Quantum Materials Database"}, "values": {"sites": {"Na": {"Vzz_1e21_V_per_m2": 0.0}, "Li": {"Vzz_1e21_V_per_m2": 0.0}, "Ba": {"Vzz_1e21_V_per_m2": 0.0}, "H": {"Vzz_1e21_V_per_m2": 0.168, "asymmetry": 0.0, "Vzz_axis": "along ⟨100⟩ (along its bonds to Li and Na)", "isotope": "2H", "quadrupole_coupling_size_MHz": 0.012, "highest_NQR_line_MHz": 0.009}}}, "ground_state": {"method": "r²SCAN", "program": "dft", "energy_above_hull_meV_per_atom": 13, "magnetic_order": "none"}, "notes_on_the_results": {"notes": ["Among the atoms of H, Vzz lies along 3 different directions."]}, "run_times": {"this_property": ["r²SCAN single point with electric field gradients (10 atoms, 7×7×7 k-mesh): 7 s on 4 vCPUs (Intel Xeon)."]}}